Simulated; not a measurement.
{"material": "amorphous Sc₀.₆Ti₀.₄O₁.₇ on monolayer MoS₂", "family": "amorphous insulators on monolayer channels", "design": {"channel": "MoS2", "host": "Sc", "guest": "Ti", "share": 0.4, "nitrogen": 0}, "what": "one cell of amorphous Sc₀.₆Ti₀.₄O₁.₇", "formula": "Sc24Ti16O68", "method": "Quenched from the melt with the learned potential PET-MAD, which also gave the vibrations, and relaxed with its cell in r²SCAN (our DFT code). The gap with vibrations is from one snapshot, so its difference from the gap at rest is noisy. A gap is at Γ. It passes over one filled level for every 20 anions, and up to as many empty ones that are spread over fewer than ten atoms. The optical permittivity is from r²SCAN in VASP.", "check_against_measurements": {"summary": "This method failed its check, against 20 barriers for holes by photoemission on MoS₂ and WS₂ of one or more layers. A change of insulator was 1.31 eV off (root mean square), where 0.5 was allowed and predicting no change gives 1.28. The values were 1.0 eV off, and the worst, one each of TiO₂ and ZnO, 2.5 eV. Three changes of channel on silica were 0.95 eV off, against 0.57. Six conduction edges by internal photoemission were from 0.4 eV too low to 1.4 eV too high. These figures are from before hydrogen was tethered to the anions in the melt. The channel's gap, which the barrier for electrons subtracts, is unchecked, as are the density, the permittivity and the bonds.", "properties": {}}, "caveats": ["By our own rule, a cell is partly crystallised if its cations' strongest Bragg peak is over half a perfect crystal's. Glassy ones have 0.15 to 0.4 of it, and some lie between.", "The hybrid's gaps of these glasses can miss those of real films by about 2 eV either way. Silica's is 9.9 eV against a measured 8.9 (Afanas'ev and Stesmans, 2000)."], "quench_ps": 14.7, "partly_crystallised": false, "density_g_cm3": 3.464, "optical_permittivity_zz": 4.215, "gap_ev": {"r2scan": 3.727, "hse06": 4.957, "dielectric_dependent_pbe0": 5.602, "dielectric_dependent_pbe0_with_vibrations": 5.269}, "cations": {"Sc": {"anions_around": 5.917, "median_bond_angstrom": 2.115}, "Ti": {"anions_around": 5.312, "median_bond_angstrom": 1.909}}, "largest_force_left_ev_angstrom": 0.041, "structure_from_learned_potential": {"lattice_angstrom": [[11.209, 0.0, 0.0], [0.0, 11.209, 0.0], [0.0, 0.0, 11.209]], "sites_fractional": [["O", 0.1689, 0.9864, 0.6392], ["O", 0.5755, 0.3304, 0.0934], ["Sc", 0.4676, 0.1823, 0.1061], ["O", 0.3475, 0.1232, 0.7658], ["O", 0.0271, 0.9299, 0.4202], ["O", 0.4047, 0.2803, 0.251], ["O", 0.1263, 0.3231, 0.8997], ["O", 0.9098, 0.1639, 0.9614], ["O", 0.8091, 0.8407, 0.3472], ["Sc", 0.8792, 0.0027, 0.5006], ["O", 0.4333, 0.7912, 0.7203], ["Ti", 0.116, 0.7986, 0.3593], ["O", 0.2628, 0.9034, 0.8295], ["Ti", 0.9381, 0.4652, 0.1141], ["O", 0.2264, 0.1656, 0.3192], ["Ti", 0.9164, 0.2683, 0.5502], ["O", 0.023, 0.8522, 0.8697], ["Ti", 0.0673, 0.5017, 0.3969], ["Ti", 0.7032, 0.4871, 0.4871], ["O", 0.9949, 0.6813, 0.4205], ["O", 0.0085, 0.1462, 0.4983], ["O", 0.8012, 0.9511, 0.1257], ["Ti", 0.3007, 0.6306, 0.174], ["Sc", 0.327, 0.755, 0.8994], ["Ti", 0.3967, 0.1887, 0.4086], ["Sc", 0.2917, 0.6085, 0.4551], ["O", 0.0441, 0.5273, 0.7384], ["O", 0.8098, 0.3834, 0.0893], ["Ti", 0.1172, 0.9767, 0.796], ["O", 0.3952, 0.5815, 0.9041], ["Sc", 0.7222, 0.0486, 0.0081], ["Sc", 0.4957, 0.8987, 0.0954], ["Ti", 0.2795, 0.2263, 0.8749], ["Sc", 0.4401, 0.3916, 0.6566], ["Sc", 0.2216, 0.33, 0.207], ["O", 0.2364, 0.7766, 0.469], ["O", 0.5534, 0.2448, 0.6903], ["O", 0.357, 0.7594, 0.0872], ["O", 0.0666, 0.0651, 0.1311], ["Sc", 0.1597, 0.0478, 0.4642], ["O", 0.5498, 0.1304, 0.3991], ["O", 0.1798, 0.666, 0.9357], ["Ti", 0.9906, 0.4073, 0.819], ["Sc", 0.6235, 0.1094, 0.5612], ["O", 0.5618, 0.5823, 0.1372], ["O", 0.317, 0.3704, 0.796], ["O", 0.956, 0.0105, 0.7317], ["Sc", 0.996, 0.6836, 0.9594], ["Sc", 0.5904, 0.8734, 0.8009], ["O", 0.0145, 0.8054, 0.2137], ["Sc", 0.9377, 0.9658, 0.2326], ["O", 0.5855, 0.4683, 0.3753], ["O", 0.8272, 0.4224, 0.8326], ["Sc", 0.3477, 0.9656, 0.6658], ["O", 0.543, 0.7727, 0.9494], ["O", 0.8933, 0.8197, 0.6119], ["O", 0.9603, 0.2746, 0.7117], ["O", 0.8868, 0.631, 0.0919], ["Ti", 0.2241, 0.0547, 0.1919], ["Sc", 0.9904, 0.6466, 0.6041], ["O", 0.1394, 0.5673, 0.5328], ["O", 0.7692, 0.3457, 0.4964], ["O", 0.9534, 0.5081, 0.2727], ["O", 0.8326, 0.0716, 0.3415], ["O", 0.0253, 0.5008, 0.9698], ["O", 0.2069, 0.4395, 0.347], ["Sc", 0.6973, 0.3598, 0.9606], ["Sc", 0.8853, 0.689, 0.268], ["O", 0.8723, 0.6935, 0.8222], ["O", 0.9976, 0.3901, 0.4866], ["O", 0.8236, 0.583, 0.5871], ["O", 0.2829, 0.4788, 0.1016], ["O", 0.3698, 0.0191, 0.1282], ["Sc", 0.6833, 0.9816, 0.2997], ["O", 0.1811, 0.6577, 0.2722], ["Sc", 0.5097, 0.4258, 0.2249], ["Sc", 0.8507, 0.1455, 0.7845], ["O", 0.6865, 0.1904, 0.8817], ["Sc", 0.2262, 0.4921, 0.9223], ["O", 0.7609, 0.9466, 0.8413], ["Sc", 0.7488, 0.5723, 0.7551], ["O", 0.0506, 0.3226, 0.1331], ["O", 0.6051, 0.5088, 0.633], ["O", 0.4026, 0.598, 0.2987], ["O", 0.6008, 0.0646, 0.1455], ["Ti", 0.0573, 0.1962, 0.021], ["O", 0.3864, 0.5648, 0.6041], ["O", 0.5713, 0.8361, 0.2414], ["Ti", 0.5116, 0.6708, 0.6294], ["O", 0.6603, 0.7331, 0.7015], ["O", 0.3921, 0.3082, 0.5099], ["O", 0.2076, 0.9357, 0.2937], ["O", 0.5493, 0.7238, 0.4852], ["Ti", 0.5347, 0.6123, 0.9806], ["O", 0.7943, 0.1413, 0.6092], ["O", 0.441, 0.2276, 0.933], ["Sc", 0.7443, 0.7703, 0.5052], ["O", 0.6941, 0.9506, 0.5058], ["O", 0.739, 0.6276, 0.3775], ["Sc", 0.5746, 0.6707, 0.3061], ["O", 0.6342, 0.5226, 0.8947], ["O", 0.2497, 0.2084, 0.065], ["O", 0.5494, 0.0021, 0.9302], ["Ti", 0.8837, 0.8589, 0.7755], ["O", 0.1403, 0.1081, 0.8862], ["O", 0.3411, 0.0609, 0.5031], ["Ti", 0.5218, 0.1424, 0.8143], ["O", 0.5362, 0.0122, 0.694]]}, "structure_after_r2scan": {"lattice_angstrom": [[11.517, 0.006, 0.084], [0.006, 11.229, 0.297], [0.084, 0.297, 10.88]], "sites_fractional": [["O", 0.1717, 0.0083, 0.6454], ["O", 0.6036, 0.2824, 0.109], ["Sc", 0.4618, 0.1723, 0.105], ["O", 0.3559, 0.1222, 0.7656], ["O", 0.0149, 0.9419, 0.4093], ["O", 0.4049, 0.2874, 0.2426], ["O", 0.1351, 0.3236, 0.8888], ["O", 0.9243, 0.2147, 0.9431], ["O", 0.8102, 0.8341, 0.3395], ["Sc", 0.8713, 0.012, 0.4912], ["O", 0.4346, 0.7923, 0.7215], ["Ti", 0.0968, 0.8065, 0.3611], ["O", 0.2604, 0.9003, 0.8321], ["Ti", 0.9462, 0.4652, 0.1181], ["O", 0.2279, 0.1662, 0.3172], ["Ti", 0.9248, 0.2746, 0.5331], ["O", 0.0218, 0.851, 0.8733], ["Ti", 0.0887, 0.5157, 0.3971], ["Ti", 0.7089, 0.4918, 0.4934], ["O", 0.9856, 0.6878, 0.4257], ["O", 0.0064, 0.1476, 0.4864], ["O", 0.8, 0.9561, 0.1178], ["Ti", 0.2979, 0.6182, 0.2013], ["Sc", 0.3291, 0.7452, 0.8934], ["Ti", 0.3837, 0.2004, 0.4123], ["Sc", 0.2859, 0.66, 0.4817], ["O", 0.032, 0.5144, 0.7279], ["O", 0.8114, 0.3946, 0.1129], ["Ti", 0.1191, 0.9793, 0.8034], ["O", 0.4, 0.5711, 0.9037], ["Sc", 0.6958, 0.0332, 0.0019], ["Sc", 0.4817, 0.8821, 0.1008], ["Ti", 0.286, 0.2261, 0.8733], ["Sc", 0.441, 0.3971, 0.6453], ["Sc", 0.2265, 0.337, 0.2025], ["O", 0.2074, 0.8158, 0.4939], ["O", 0.5541, 0.2467, 0.677], ["O", 0.3429, 0.7409, 0.0924], ["O", 0.0684, 0.071, 0.1253], ["Sc", 0.1584, 0.0381, 0.4613], ["O", 0.5478, 0.1951, 0.3978], ["O", 0.1818, 0.658, 0.8892], ["Ti", 0.986, 0.3942, 0.819], ["Sc", 0.6243, 0.1145, 0.5483], ["O", 0.5328, 0.537, 0.1588], ["O", 0.3253, 0.3705, 0.7901], ["O", 0.9548, 0.0171, 0.7414], ["Sc", 0.0063, 0.6745, 0.9391], ["Sc", 0.5855, 0.8666, 0.8036], ["O", 0.0136, 0.812, 0.2116], ["Sc", 0.9367, 0.975, 0.2215], ["O", 0.5753, 0.4669, 0.4058], ["O", 0.826, 0.4189, 0.8347], ["Sc", 0.3481, 0.968, 0.6688], ["O", 0.5355, 0.7567, 0.9614], ["O", 0.8795, 0.8369, 0.6071], ["O", 0.9547, 0.2765, 0.6998], ["O", 0.8993, 0.6332, 0.0831], ["Ti", 0.2226, 0.059, 0.1867], ["Sc", 0.9806, 0.6504, 0.6118], ["O", 0.143, 0.5817, 0.5389], ["O", 0.7831, 0.3568, 0.478], ["O", 0.9751, 0.5194, 0.2713], ["O", 0.8259, 0.0722, 0.3246], ["O", 0.0265, 0.4927, 0.9646], ["O", 0.2171, 0.4483, 0.3363], ["Sc", 0.7156, 0.347, 0.9759], ["Sc", 0.8873, 0.6868, 0.2611], ["O", 0.8883, 0.6901, 0.8015], ["O", 0.0146, 0.3962, 0.4843], ["O", 0.8154, 0.5922, 0.5898], ["O", 0.2626, 0.4911, 0.0972], ["O", 0.3622, 0.0136, 0.1243], ["Sc", 0.6893, 0.9599, 0.2838], ["O", 0.1805, 0.6692, 0.2995], ["Sc", 0.5639, 0.3562, 0.265], ["Sc", 0.8474, 0.1517, 0.7782], ["O", 0.6913, 0.18, 0.8805], ["Sc", 0.2296, 0.489, 0.9119], ["O", 0.7544, 0.9335, 0.8439], ["Sc", 0.7475, 0.5718, 0.768], ["O", 0.0566, 0.3223, 0.1365], ["O", 0.6073, 0.5088, 0.6499], ["O", 0.3933, 0.6314, 0.332], ["O", 0.5831, 0.0387, 0.1498], ["Ti", 0.0632, 0.2096, 0.0155], ["O", 0.3903, 0.5742, 0.6114], ["O", 0.5781, 0.8104, 0.2327], ["Ti", 0.5203, 0.6653, 0.6396], ["O", 0.6572, 0.7278, 0.7177], ["O", 0.3627, 0.3116, 0.5155], ["O", 0.201, 0.9376, 0.2915], ["O", 0.5654, 0.7186, 0.4908], ["Ti", 0.527, 0.5921, 0.9961], ["O", 0.7907, 0.1425, 0.6002], ["O", 0.4483, 0.2265, 0.9288], ["Sc", 0.7441, 0.77, 0.5], ["O", 0.6846, 0.9555, 0.4854], ["O", 0.7405, 0.6164, 0.3673], ["Sc", 0.567, 0.6439, 0.3095], ["O", 0.6408, 0.5128, 0.9205], ["O", 0.2576, 0.2155, 0.0601], ["O", 0.5375, 0.9902, 0.9284], ["Ti", 0.884, 0.8666, 0.7754], ["O", 0.1493, 0.108, 0.8895], ["O", 0.3493, 0.0569, 0.4964], ["Ti", 0.5206, 0.1412, 0.8045], ["O", 0.5385, 0.013, 0.6883]]}, "run_times": ["r²SCAN and HSE06 on the channel in our DFT code, 2 runs (3 to 12 atoms): 8 to 30 s each on 16 vCPUs (AMD EPYC, Intel Xeon).", "melt, quench and vibrations of the glass with PET-MAD, 6 runs (108 atoms): 1,281 to 2,616 s each on 4 vCPUs (AMD EPYC, Intel Xeon).", "r²SCAN relaxation of the glass in our DFT code, 6 runs (108 atoms): 129 to 663 s each on 16 vCPUs (AMD EPYC, Intel Xeon).", "levels of the glass in our DFT code, once with HSE06 and twice with dielectric-dependent PBE0, 6 runs (108 atoms): 391 to 522 s each on 16 vCPUs (AMD EPYC, Intel Xeon).", "melt and quench of the film with PET-MAD, 16 runs (128 atoms): 1,856 to 2,106 s each on 4 vCPUs (AMD EPYC).", "relaxation of the sheet on the film with PET-MAD and D3, 16 runs (164 atoms): 491 to 1,086 s each on 4 vCPUs (AMD EPYC).", "r²SCAN+rVV10 relaxation of the stack in our DFT code, 16 runs (164 atoms): 78 to 210 s each on 16 vCPUs (AMD EPYC, Intel Xeon)."]}